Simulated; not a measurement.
{"formula": "Ag4HgGe2S7", "space_group": "Cc", "property": "band gap", "method": {"name": "HSE06, without phonons or spin–orbit coupling, but for the values that name the coupling", "program": "dft", "known_error": "In our tests on 80 compounds of Cu or Ag, HSE06 missed the measured gap by 0.35 eV on average, and was usually too narrow."}, "notes": ["HSE06's band edges were sought on its k-mesh, at points where the ground state's bands lie at or near their edges, and where its own levels pointed to a narrower gap. So a place that symmetry doesn't fix is usually taken from those bands, and is only rough.", "The change that spin–orbit coupling makes to the gap is from HSE06 made self-consistent with it.", "Coordinates of k are in the reciprocal axes of the conventional cell."], "values": {"band_gap_eV": 1.63, "gap_type": "indirect", "valence_top_at": "near k = (0, 0.54, 0)", "conduction_bottom_at": "Γ", "least_direct_gap_eV": 1.67, "least_direct_gap_at": "Γ", "band_gap_with_spin_orbit_eV": 1.62, "least_direct_gap_with_spin_orbit_eV": 1.66}, "structure": {"cell": {"a": 17.621, "b": 6.818, "c": 10.585, "beta": 92.79}, "sites": [["Ag", "4a", 0, 0.1067, 0], ["Ag", "4a", 0.0644, 0.2815, 0.3645], ["Ag", "4a", 0.2144, 0.3136, 0.0716], ["Ag", "4a", 0.2775, 0.1711, 0.4555], ["Hg", "4a", 0.4293, 0.1648, 0.186], ["Ge", "4a", 0.1385, 0.179, 0.7119], ["Ge", "4a", 0.3487, 0.3291, 0.7844], ["S", "4a", 0.0495, 0.3299, 0.8215], ["S", "4a", 0.1074, 0.1254, 0.1683], ["S", "4a", 0.1638, 0.3384, 0.5404], ["S", "4a", 0.2439, 0.1703, 0.8556], ["S", "4a", 0.3147, 0.3594, 0.2522], ["S", "4a", 0.3902, 0.1855, 0.6122], ["S", "4a", 0.4342, 0.2882, 0.9418]], "relaxed_in": "r²SCAN", "starting_structure": "a calculated one from the Materials Project"}, "ground_state": {"method": "r²SCAN", "program": "dft", "energy_above_hull_meV_per_atom": 3, "band_gap_eV": 0.92, "band_gap_with_spin_orbit_eV": 0.91, "magnetic_order": "none"}, "run_times": {"this_property": ["HSE06 single point with band energies (28 atoms, 30 k-points, bands at 3 k-points): 1.7 min on 32 vCPUs (AMD EPYC).", "HSE06 single point with band energies (28 atoms, 9 k-points, bands at 1 k-point): 57 s on 16 vCPUs (AMD EPYC).", "HSE06+SOC single point with band energies (28 atoms, 9 k-points, bands at 1 k-point): 16 min on 8 vCPUs (AMD EPYC).", "Together these used 3.2 vCPU-hours."]}}